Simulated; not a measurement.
{"formula": "MgTi3V5O16", "space_group": "P1", "property": "Bader charges", "method": {"name": "r²SCAN+U (U = 1.4 eV on Ti and 1 eV on V), with Bader's analysis of the density", "program": "our DFT code", "known_error": "In our tests on over 100 crystals, our DFT code's and VASP's mean charges of an element differed by 0.01 e in the median, and by about 0.3 e at most, in perchlorates, where our DFT code's match a calculation with all the electrons."}, "notes": ["Sites are numbered by element in the order of the structure's list, and are given only where an element's atoms differ by 0.05 e or more.", "A Bader charge is not an oxidation state: in a salt it's usually smaller, and in an alloy it also counts how the atoms share the space.", "Our own script averages the atoms' charges, and gives any maximum of the density on a bond between two like atoms of a non-metal or metalloid to those atoms.", "The remaining notes are on the crystal's structure and ground state.", "In our tests on oxides, the gap in r²SCAN with a U missed measured ones by 0.5 eV on average, and was about as often too wide as too narrow.", "r²SCAN+U can choose the wrong magnetic order, or give one to a crystal that really has none."], "values": {"mean_charges_e": {"Mg": 1.76, "Ti": 2.35, "V": 2.11, "O": -1.21}, "charges_of_unlike_sites_e": {"V1": 2.02, "V2": 2.01, "V3": 2.17, "V4": 2.15, "V5": 2.17, "O1": -1.35, "O2": -1.21, "O3": -1.11, "O4": -1.13, "O5": -1.37, "O6": -1.33, "O7": -1.21, "O8": -1.17, "O9": -1.19, "O10": -1.13, "O11": -1.35, "O12": -1.14, "O13": -1.18, "O14": -1.09, "O15": -1.15, "O16": -1.23}, "mean_basin_volumes_Å3": {"Mg": 5.1, "Ti": 6.9, "V": 7.4, "O": 13.2}}, "structure": {"cell": {"a": 5.85, "b": 5.882, "c": 9.174, "alpha": 89.85, "beta": 89.1, "gamma": 60.39}, "sites": [["Mg", "1a", -0.0027, 0.0032, -0.0005], ["Ti", "1a", 0.4995, 0.0009, 0.8099], ["Ti", "1a", 0.8734, 0.777, 0.3301], ["Ti", "1a", 1.0043, 0.5145, 0.822], ["V", "1a", 0.0183, 0.9961, 0.5898], ["V", "1a", 0.3388, 0.3288, 0.1046], ["V", "1a", 0.3489, 0.8341, 0.3129], ["V", "1a", 0.5198, 0.4937, 0.8095], ["V", "1a", 0.8123, 0.3128, 0.3348], ["O", "1a", 0.0004, 0.9849, 0.2106], ["O", "1a", 0.0084, 0.4711, 0.217], ["O", "1a", 0.1478, 0.1285, 0.4458], ["O", "1a", 0.1541, 0.6994, 0.4437], ["O", "1a", 0.1851, 0.1885, 0.9472], ["O", "1a", 0.1898, 0.629, 0.9464], ["O", "1a", 0.3302, 0.8355, 0.717], ["O", "1a", 0.3328, 0.3343, 0.7129], ["O", "1a", 0.5004, 0.4846, 0.2186], ["O", "1a", 0.497, 0.9854, 0.2152], ["O", "1a", 0.6256, 0.1868, 0.9471], ["O", "1a", 0.6674, 0.6519, 0.4254], ["O", "1a", 0.667, 0.67, 0.9213], ["O", "1a", 0.7165, 0.133, 0.4494], ["O", "1a", 0.8275, 0.329, 0.7163], ["O", "1a", 0.8417, 0.8357, 0.7156]], "relaxed_in": "r²SCAN+U (U = 1.4 eV on Ti and 1 eV on V)", "starting_structure": "a calculated one from the Alexandria database"}, "ground_state": {"method": "r²SCAN+U", "program": "our DFT code", "energy_above_hull_meV_per_atom": 73, "magnetic_order": "ferromagnetic"}, "run_times": {"this_property": ["Our DFT code, r²SCAN+U single point with Bader charges (25 atoms, 168 k-points, spin-polarised): 2.3 min on 16 vCPUs (AMD EPYC)."]}}